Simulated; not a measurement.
{"material": "A free film of monoclinic (P2₁/c) Hf0.5Zr0.5O2 with (-101) faces, 8 layers of cations thick, in a 2×1 cell, at its crystal's own lattice, bare", "series": ["A free film of monoclinic (P2₁/c) Hf0.5Zr0.5O2 with (-101) faces, 8 layers of cations thick, at its crystal's own lattice, bare. What changes is the cell, in which a larger one allows more reconstructions.", "A free film of a compound in the phase monoclinic (P2₁/c) with (-101) faces, 8 layers of cations thick, in a 2×1 cell, at its crystal's own lattice, bare. What changes is the compound."], "method": "Plane-wave PAW DFT in VASP 6.6.1, with static nuclei and a 600 eV cutoff, on a neutral periodic film of Zr16Hf16O64 with 14 Å of vacuum and a dipole correction. It was cut from the crystal's r²SCAN+rVV10 structure (indexed on a cell of 5.107, 5.209 and 5.268 Å at 90.0°, 99.2° and 90.0°), with a face of 10.418 × 6.726 Å at 90.0°. Hf and Zr fill alternate planes, which cross the film. Energies are on a 1×1 k-mesh that is shifted off Γ. Levels are on a 1×2 one with Γ, which can miss a band's edge, and so are HSE06's energies, as differences from r²SCAN+rVV10's. One-shot HSE06 is HSE06's energy and levels on r²SCAN+rVV10's orbitals, without self-consistency. There is no vibrational energy, substrate or electrode. The learned potential PET-MAD, with an electrostatic term of ours, relaxed 1124 arrangements of a face on 3 cuts of the crystal, with the inside held, and then 30 whole films. It also relaxed 6 starts made from the forms that like films take at another thickness or strain, in a smaller cell or in a like compound, or from its own with Hf and Zr exchanged. With steps from PET-MAD, r²SCAN+rVV10 relaxed 7 structures, and this is the lowest that keeps the phase. The others ended +0.00, +0.13, +0.20, +0.25, +0.29 and +0.49 eV from it. No larger cell was searched, and no other phase unless this film or a like one fell into it. Every atom was free, with no symmetry. The other functionals' values are single points on that structure and on its crystal's. By our own marks, a film keeps its phase if at most a twentieth of its middle layers' bonds break, as few are new, and as vectors they lie within 0.42 Å of the crystal's on average. A bond that moves by over 1.2 Å counts as broken.", "known_errors": ["r²SCAN+rVV10's bare surface energies, as means over Wulff shapes, against 17 measured on oxides, nearly all by calorimetry on powders: 28% off on average (our mark is 25%), and 7 are too large in size; the changes between them are 79% off (mark 50%), and 37 of 49 go the right way. This missed our marks. The measurements disagree too: monoclinic ZrO2 has 3.45 J/m² by its heat of solution (Radha et al., 2009), and 1.93 by that of adsorbing water (Drazin and Castro, 2015).", "r²SCAN+rVV10's shifts of the outer atoms, against 18 from diffraction on TiO2, Al2O3, MgO and ZnO: 64% off on average (our mark is 40%), and 12 are too large in size; 16 of 18 have the right sign. This missed our marks.", "The crystals' ionisation energies in HSE06, one-shot or self-consistent, against 9 from photoemission on oxides and GaN: 7% off on average (our mark is 10%), and 3 are too large in size; the changes between them are 71% off (mark 50%), and 24 of 27 go the right way. This missed our marks.", "A search with twice the effort, from another seed, found a lower form, by over 0.02 J/m², in 0 of 40 bare films that keep their phase. The largest gain was 0.00 J/m², or 0% of their mean surface energy.", "The records give the forms so found, but a film with no such start may have missed as much.", "In PBEsol, Quantum ESPRESSO's energies for each area differ from VASP's by 1.1% on average, in 82 of our bare films.", "On average over the 306 of our bare Hf0.5Zr0.5O2 films that had both, one-shot HSE06 differs from self-consistent HSE06 by 0.2% in the energy for each area, +0.05 eV (+0.6%) in the ionisation energy and +0.13 eV (+2.4%) in the gap."], "doubts": ["It was cut through a plane of cations, which left at least one face grooved or stepped, with its outer plane only partly filled. Its layers here are equal groups of cations in order of their heights as cut, and one may span two planes."], "thickness_at_the_crystal's_density_nm": 1.58, "r²SCAN+rVV10_phase": "Of the 152 bonds that its middle has as cut, it has broken 0, and it has made 0 new. As vectors they lie 0.10 Å from the crystal's. The coordination there is 6.8. So it keeps its phase.", "energies": {"about": "The film's energy over that of its crystal, for the area of its two faces, so it's their mean.", "surface_energy_J_per_m2": {"r²SCAN+rVV10": 1.711, "r²SCAN": 1.478, "PBEsol": 1.364, "LDA": 1.574, "one-shot HSE06": 1.348, "spread_as_percent_of_the_main_value": 21}, "the_compound's_usual_phase": "monoclinic (P2₁/c)", "the_film's_energy_over_that_phase's_crystal_meV_per_cation": {"r²SCAN+rVV10": 467.8, "r²SCAN": 403.9, "PBEsol": 372.8, "LDA": 430.3, "one-shot HSE06": 368.4}}, "r²SCAN+rVV10_stress": {"about": "The film's stress beyond its crystal's, as the mean of its two faces. It's positive where a face would shrink, and x is along the cell's first axis.", "surface_stress_N_per_m": {"xx": -1.41, "yy": 2.51, "xy": 0.03}}, "levels_eV": {"the_top's_vacuum_over_the_bottom's": {"r²SCAN+rVV10": 0.03, "r²SCAN": 0.03, "PBEsol": 0.02, "LDA": 0.02}, "about_the_edges": "Against the vacuum beside each face. The film's own edges are its last filled and first empty levels, wherever in the film they lie. The crystal's edges are those of the bulk, placed by the mean potential at the middle layers' cations, so they leave out surface states and confinement.", "the_film's_own_edges": {"r²SCAN+rVV10": {"top": {"ionisation_energy": 6.69, "electron_affinity": 2.34}, "bottom": {"ionisation_energy": 6.66, "electron_affinity": 2.32}, "gap": 4.34}, "one-shot HSE06": {"top": {"ionisation_energy": 7.42, "electron_affinity": 1.88}, "bottom": {"ionisation_energy": 7.4, "electron_affinity": 1.85}, "gap": 5.54}}, "the_crystal's_edges": {"r²SCAN+rVV10": {"top": {"ionisation_energy": 6.71, "electron_affinity": 2.45}, "bottom": {"ionisation_energy": 6.69, "electron_affinity": 2.42}, "gap": 4.27}, "one-shot HSE06": {"top": {"ionisation_energy": 7.45, "electron_affinity": 2.0}, "bottom": {"ionisation_energy": 7.42, "electron_affinity": 1.97}, "gap": 5.45}}}, "r²SCAN+rVV10_structure": {"about": "Coordinations are Hoppe's effective ones, with their weighted bond lengths. An anion's charge is Bader's, with its hydrogens'. A face's anions are those down to 1.2 Å under its outer layer of cations.", "space_group_within_0.05_A": "P1", "its_cut_leaves_two_like_faces": true, "the_crystal": {"coordination": 6.7, "bond_A": 2.134, "bader_charge_e": 2.66, "anions": ["8 O on 3 cations at 2.09 Å, -1.31 e", "8 O on 4 cations at 2.20 Å, -1.36 e"]}, "layers_of_cations_from_the_top": {"coordination": [5.1, 6.4, 6.9, 6.8, 6.8, 6.9, 6.3, 5.1], "bond_A": [2.069, 2.115, 2.148, 2.13, 2.144, 2.133, 2.128, 2.061], "bader_charge_e": [2.6, 2.63, 2.68, 2.65, 2.68, 2.65, 2.65, 2.59]}, "each_face's_anions_and_any_foreign_ones_inside": {"top": ["2 O on 2 cations at 1.99 Å, -1.26 e", "6 O on 3 cations at 2.14 Å, -1.31 e", "2 O on 4 cations at 2.18 Å, -1.35 e"], "bottom": ["2 O on 2 cations at 1.99 Å, -1.26 e", "6 O on 3 cations at 2.14 Å, -1.31 e", "2 O on 4 cations at 2.18 Å, -1.35 e"]}, "cell_A": [[10.418, 0.0, 0.0], [0.0, 6.726, 0.0], [0.0, 0.0, 31.1]], "fractional_positions": {"O": "0.2352 0.5821 0.7753; 0.3790 0.1189 0.7533; 0.1326 0.0766 0.7483; 0.4488 0.7903 0.7243; 0.9457 0.8170 0.7192; 0.3774 0.3940 0.6941; 0.8947 0.3829 0.6922; 0.2017 0.7321 0.6920; 0.6157 0.3406 0.6873; 0.1309 0.3393 0.6868; 0.5879 0.8920 0.6639; 0.8165 0.0643 0.6595; 0.3327 0.0673 0.6588; 0.0524 0.9352 0.6460; 0.8706 0.6465 0.6311; 0.3764 0.6447 0.6304; 0.6326 0.5802 0.6215; 0.1296 0.5753 0.6190; 0.6672 0.1628 0.5982; 0.1800 0.1674 0.5944; 0.4251 0.3225 0.5943; 0.9193 0.3184 0.5942; 0.3800 0.9070 0.5685; 0.8783 0.9059 0.5668; 0.1211 0.8387 0.5587; 0.6213 0.8398 0.5580; 0.0734 0.4167 0.5320; 0.3249 0.5806 0.5314; 0.5760 0.4170 0.5311; 0.8246 0.5812 0.5298; 0.3707 0.1620 0.5048; 0.8723 0.1613 0.5043; 0.1291 0.0933 0.4956; 0.6305 0.0928 0.4952; 0.1725 0.6796 0.4702; 0.6726 0.6806 0.4684; 0.4214 0.8366 0.4681; 0.9242 0.8363 0.4672; 0.3800 0.4207 0.4412; 0.8805 0.4211 0.4406; 0.1232 0.3541 0.4321; 0.6212 0.3536 0.4308; 0.8156 0.0929 0.4065; 0.0779 0.9346 0.4050; 0.5717 0.9313 0.4047; 0.3301 0.0981 0.4019; 0.8719 0.6774 0.3807; 0.3687 0.6746 0.3781; 0.6246 0.6096 0.3696; 0.1309 0.6078 0.3686; 0.9436 0.3141 0.3531; 0.6667 0.1940 0.3416; 0.1803 0.1962 0.3407; 0.4108 0.3620 0.3356; 0.8711 0.9206 0.3131; 0.3876 0.9230 0.3125; 0.7970 0.5257 0.3077; 0.1071 0.8767 0.3065; 0.6248 0.8659 0.3055; 0.0539 0.4362 0.2800; 0.5515 0.4618 0.2753; 0.8714 0.1775 0.2518; 0.6234 0.1364 0.2464; 0.7682 0.6826 0.2247", "Hf": "0.2654 0.8385 0.7452; 0.0137 0.6226 0.6783; 0.5140 0.6063 0.6768; 0.7713 0.3518 0.6391; 0.2684 0.3597 0.6337; 0.0201 0.1285 0.5556; 0.5210 0.1295 0.5546; 0.2686 0.8726 0.5097; 0.7715 0.8714 0.5077; 0.5180 0.6454 0.4294; 0.0225 0.6459 0.4285; 0.2696 0.3842 0.3823; 0.7725 0.3883 0.3800; 0.0159 0.1636 0.3046; 0.5168 0.1570 0.3028; 0.7589 0.9297 0.2591", "Zr": "0.2427 0.3305 0.7416; 0.4871 0.1031 0.6970; 0.9837 0.0894 0.6953; 0.2274 0.8697 0.6201; 0.7318 0.8742 0.6173; 0.9784 0.6113 0.5708; 0.4827 0.6120 0.5699; 0.2291 0.3863 0.4919; 0.7324 0.3846 0.4900; 0.4794 0.1276 0.4450; 0.9809 0.1282 0.4438; 0.7334 0.8967 0.3667; 0.2298 0.9072 0.3603; 0.4867 0.6509 0.3224; 0.9885 0.6317 0.3204; 0.7382 0.4206 0.2537"}}, "run_times": ["a crystal's r²SCAN+rVV10 relaxation in VASP, with steps from PET-MAD (12 atoms): 255 s on 16 vCPUs (AMD EPYC).", "a search of the faces with the learned potential PET-MAD, 6 runs (48 to 96 atoms): 167 to 832 s each on 16 vCPUs (AMD EPYC, Intel Xeon).", "a film's r²SCAN+rVV10 relaxation in VASP, with steps from PET-MAD, 15 runs (48 to 96 atoms): 436 to 2,547 s each on 16 vCPUs (AMD EPYC, Intel Xeon).", "relaxations with the learned potential PET-MAD, 5 runs (48 to 96 atoms): 48 to 64 s each on 8 vCPUs (AMD EPYC, Intel Xeon).", "a film's single points in VASP, in r²SCAN+rVV10, r²SCAN, PBEsol and the LDA, with Bader's charges by critic2 (96 atoms): 2,144 s on 16 vCPUs (Intel Xeon).", "a film's one-shot HSE06 single point in VASP, after one in r²SCAN+rVV10 (96 atoms): 1,269 s on 32 vCPUs (Intel Xeon).", "a crystal's single points in VASP, in r²SCAN+rVV10, r²SCAN, PBEsol and the LDA, with Bader's charges by critic2 (24 atoms): 262 s on 8 vCPUs (AMD EPYC).", "a crystal's one-shot HSE06 single point in VASP, after one in r²SCAN+rVV10 (24 atoms): 155 s on 16 vCPUs (AMD EPYC).", "a crystal's single points in VASP, in r²SCAN+rVV10, r²SCAN, PBEsol and the LDA, with Bader's charges by critic2 (12 atoms): 322 s on 16 vCPUs (AMD EPYC).", "a crystal's one-shot HSE06 single point in VASP, after one in r²SCAN+rVV10 (12 atoms): 210 s on 8 vCPUs (AMD EPYC)."]}